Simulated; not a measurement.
{"formula": "Cu2InAlS4", "space_group": "I-4", "property": "Seebeck coefficient against doping and temperature", "of": {"carriers": "electrons"}, "method": {"name": "Boltzmann equation at a constant relaxation time, on r²SCAN's bands with spin–orbit coupling", "program": "The DFT code and BoltzTraP2 26.3.1", "known_error": "In our only tests with gaps over 1 eV in r²SCAN, on three oxides and TiCoSb, whose gaps reach 2.2 eV, it fell short of all 14 measured coefficients, typically by a third."}, "notes": ["BoltzTraP2 interpolated the bands from 224 k-points that symmetry leaves distinct, and misses further points near the edges by about 1 meV.", "Each mass is that of one parabolic band with as many electrons and the same conductivity or Seebeck coefficient.", "The values without an axis are for grains of all orientations side by side.", "While one sign of carrier conducts, the coefficient depends on how the relaxation time changes with energy, and not on its length. The second set of values has scattering in proportion to the density of states, which in doped crystals missed measurements by more, nearly always falling short, and sometimes had the wrong sign.", "The highest power factor is sought among the dopings of 10¹⁷ to 10²¹ per cm³ that give the coefficient the carriers' own sign, and leave the Fermi level within 0.5 eV of the gap.", "Doping only moves the Fermi level in the static crystal's bands, which is crude at 10²¹ per cm³. Phonon drag and polarons are left out, and whether the crystal can be so doped or so heated isn't calculated.", "The remaining notes are on the crystal's structure and ground state.", "r²SCAN puts Cu's and Ag's filled d levels too high, so such a compound's gap is typically 0.6 to 1.1 eV too narrow, and can close."], "caution": "Some of these results are doubtful; see the notes after them.", "structure": {"cell": {"a": 5.406, "c": 10.805}, "sites": [["Cu", "2a", 0, 0, 0], ["Cu", "2c", 0, 0.5, 0.25], ["In", "2b", 0, 0, 0.5], ["Al", "2d", 0, 0.5, 0.75], ["S", "8g", 0.2319, 0.2399, 0.8674]], "relaxed_in": "r²SCAN", "starting_structure": "a calculated one from the Materials Project"}, "values": {"net_doping_per_cm3": [1e+18, 1e+19, 1e+20, 1e+21], "seebeck_coefficient_microvolt_per_K": {"300 K": [-290, -120, -33, null], "600 K": [-383, -197, -67, null], "900 K": [-441, -250, -100, null]}, "seebeck_coefficient_with_scattering_by_density_of_states_microvolt_per_K": {"300 K": [-237, -78, -9, null], "600 K": [-324, -141, -21, null], "900 K": [-376, -186, -38, null]}, "seebeck_coefficient_by_axis_microvolt_per_K": {"a": {"300 K": [-290, -120, -34, null], "600 K": [-384, -197, -67, null], "900 K": [-442, -251, -102, null]}, "c": {"300 K": [-290, -119, -33, null], "600 K": [-382, -196, -65, null], "900 K": [-439, -248, -96, null]}}, "conductivity_over_relaxation_time_1e18_per_ohm_m_s": {"300 K": [0.13, 1.2, 8.9, null], "600 K": [0.12, 1.1, 8.6, null], "900 K": [0.11, 1.0, 8.2, null]}, "conductivity_over_relaxation_time_by_axis_1e18_per_ohm_m_s": {"a": {"300 K": [0.13, 1.3, 9.4, null], "600 K": [0.12, 1.2, 9.1, null], "900 K": [0.11, 1.1, 8.6, null]}, "c": {"300 K": [0.12, 1.1, 8.1, null], "600 K": [0.11, 1.0, 7.8, null], "900 K": [0.097, 0.94, 7.3, null]}}, "undoped_seebeck_coefficient_microvolt_per_K": {"900 K": -494}, "undoped_seebeck_coefficient_with_scattering_by_density_of_states_microvolt_per_K": {"900 K": -604}, "undoped_seebeck_coefficient_by_axis_microvolt_per_K": {"a": {"900 K": -513}, "c": {"900 K": -450}}, "undoped_conductivity_over_relaxation_time_1e18_per_ohm_m_s": {"900 K": 0.0082}, "undoped_conductivity_over_relaxation_time_by_axis_1e18_per_ohm_m_s": {"a": {"900 K": 0.0084}, "c": {"900 K": 0.0077}}, "undoped_carriers_of_each_sign_per_cm3": {"900 K": 6.9e+16}, "fermi_level_above_the_conduction_band_bottom_eV": {"300 K": [-0.02, 0.07, 0.31, null], "600 K": [-0.1, 0.04, 0.3, null], "900 K": [-0.2, -0.01, 0.28, null]}, "conductivity_mass_in_electron_masses": {"300 K": [0.22, 0.23, 0.32, null], "600 K": [0.24, 0.25, 0.33, null], "900 K": [0.27, 0.27, 0.35, null]}, "seebeck_mass_in_electron_masses": {"300 K": [0.2, 0.21, 0.24, null], "600 K": [0.21, 0.22, 0.25, null], "900 K": [0.22, 0.23, 0.26, null]}, "highest_power_factor_over_relaxation_time_1e10_W_per_m_K2_s": {"300 K": 1.8, "600 K": 4.8, "900 K": 8.5}, "doping_at_that_power_factor_per_cm3": {"300 K": 8e+18, "600 K": 2e+19, "900 K": 5e+19}, "seebeck_coefficient_at_that_power_factor_microvolt_per_K": {"300 K": -136, "600 K": -136, "900 K": -136}, "gap_of_these_bands_eV": 1.15}, "ground_state": {"method": "r²SCAN", "program": "dft", "energy_above_hull_meV_per_atom": 5, "magnetic_order": "none"}, "notes_on_the_results": {"notes": ["The bands have a gap of 1.15 eV, against a gap of 1.17 eV without spin–orbit coupling.", "Within 0.3 eV of their bottom, the conduction bands have minima at Γ (one valley).", "The undoped values hang on the gap, and the coefficient above all on the assumption that electrons and holes have the same relaxation time. At 900 K they hold only for a perfect crystal, since a real one's defects can outnumber so few carriers. At 300 and 600 K the gap is too wide for the sums to give them.", "A null Seebeck coefficient at one doping is where the Fermi level would lie over 0.5 eV beyond the gap, which wasn't calculated."]}, "run_times": {"this_property": ["r²SCAN+SOC single point with band energies, 2 runs (8 atoms, 75 k-points): 47 s (bands at 39 k-points) and 1.7 min (bands at 113 k-points) on 4 vCPUs (Intel Xeon).", "r²SCAN+SOC single point with band energies (8 atoms, 75 k-points, bands at 100 k-points): 27 s on 16 vCPUs (Intel Xeon).", "BoltzTraP2, band interpolation and Boltzmann transport (8 atoms, 14 bands, 224 irreducible k-points): 6 s on 4 vCPUs (AMD EPYC).", "BoltzTraP2, band interpolation and search for valleys (8 atoms, 14 bands, 224 irreducible k-points): 3 s on 4 vCPUs (Intel Xeon).", "Together these used 18 vCPU-minutes."]}}